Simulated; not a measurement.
{"material": "amorphous SiO₂/largely crystalline HfO₂ with an oxide layer of 75% Ce and 25% Nb", "family": "dipole layers between amorphous silica and largely crystalline hafnia", "design": {"dopant": "Nb", "codopant": "Ce", "share": 75}, "added_cations_1e14_per_cm2": {"Ce": 5.44, "Nb": 1.81}, "method": "Learned potentials made this structure. NEP89 quenched the two films, and PET-MAD relaxed them, and then, with every mass set to 25 u, melted the middle of the stack at 5000 K, held it at 3200 K for 4.5 ps, cooled it to 1400 K in 9 ps and then to 100 K, and relaxed it. r²SCAN at 500 eV (PAW, Γ point, dipole correction) then relaxed it for up to 12 steps, towards 0.12 eV/Å. Atoms tagged 0 stayed where the potentials put them, and those tagged 2 moved as one body. The undoped stacks' and crystalline oxides' values were calculated beforehand in the DFT code, with the same PAW files. A threshold shift is the vacuum step of a blank, which is the same stack with a layer of HfO₂, less this stack's.", "check_against_measurements": "This method missed its check: for six elements, differences between mean shifts were 0.32 V off, where 0.25 was allowed and predicting no change gives 0.44. That supports a large change's direction, and not its size. The other quantities are unchecked. No measured shift was compared for Ce. No measured shift was compared for Nb.", "limits": "There is no silicon channel, gate metal or fixed charge, and the layer was put at the interface by hand. The potentials have no explicit long-range electrostatics. PET-MAD's energies favour large dipoles more than r²SCAN's do, so it probably exaggerates differences between layers. The slab's free faces can set its gap. The melt's height is fixed by an assumed volume for each oxide, which the added thickness mostly repeats.", "note": "This is one small glass. Its step scatters from glass to glass by 0.6 to 1.2 V, depending on the layer, so only the mean of many is a prediction. A state's shares are as the DFT code divides it among the atoms, and another division would give other shares.", "zero_of_the_shifts": "The blank only adds HfO₂ to HfO₂, which should shift nothing, yet its vacuum step lies 0.26 ± 0.05 V from that of the stack with no layer, for an unknown cause. So the zero of these shifts is unsure by about that much, and those from the blank were mostly more negative than the measured ones.", "threshold_shift_of_all_cells_V": {"mean": -0.548, "standard_error": 0.058, "cells": 121, "mean_from_the_stack_with_no_layer": -0.285}, "r2SCAN": {"vacuum_step_hafnia_less_silica_eV": -1.575, "slab_gap_eV": 0.687, "highest_filled_state_shares": {"O": 0.95, "Si": 0.05, "Hf": 0.0, "Ce": 0.0, "Nb": 0.0}, "lowest_empty_state_shares": {"O": 0.03, "Si": 0.0, "Hf": 0.0, "Ce": 0.97, "Nb": 0.0}, "threshold_shift_V": -0.283, "largest_force_left_eV_per_angstrom": 0.088, "dopants": {"Ce": {"effective_coordination_number": 4.94, "oxygen_bond_angstrom": 2.224, "share_of_its_oxygens_on_Si": 0.41, "share_of_its_oxygens_on_Hf": 0.59}, "Nb": {"effective_coordination_number": 4.94, "oxygen_bond_angstrom": 1.947, "share_of_its_oxygens_on_Si": 0.0, "share_of_its_oxygens_on_Hf": 0.73}}, "Si_O_Si_bridges": 42, "oxygens_on_one_Si": 13, "O_O_bonds": 0}, "structure_from_the_learned_potentials": {"cell_angstrom": [10.5, 10.5, 30.0], "elements": "O O Si O Si O O O O O Si Si O O O O O O O Si O O Si O O O O O Si O O O O Si O Si O Si O O Si O O O Si O O O Si O Si Si Si Si Si O O O O O O O O O Si Si Si Si O Si O Si Hf O O O Hf Hf O O O O O O Hf Hf O O O O O O O O O O O O O O O Hf Hf O O Hf Hf O O Hf Hf O O O Hf O O Hf Hf Hf O Hf O O O O O Hf O O Hf Hf O Hf O O O O Hf Hf O O Hf Hf O O Ce O O O Nb O O O O O Ce Ce Ce O O O O O Nb O O Ce Ce", "tags": "0001001101111000001110110011010100000101011001001011111111001111100000001122122121212221211112212222221121111222212211221121211222112111121211121111111111111111111111111", "positions_angstrom": [[3.497, 2.172, 6.429], [4.709, 10.22, 8.756], [0.591, 2.062, 8.791], [7.768, 2.607, 9.892], [2.102, 1.363, 6.439], [1.678, 7.81, 5.331], [1.083, 1.964, 10.305], [4.922, 6.024, 10.383], [9.574, 1.588, 8.447], [4.931, 9.671, 18.669], [6.557, 5.758, 9.94], [1.57, 5.804, 14.047], [7.212, 4.806, 11.094], [1.025, 2.388, 5.774], [9.637, 4.157, 6.522], [4.038, 8.484, 5.983], [7.383, 0.137, 8.398], [5.687, 0.768, 6.589], [0.706, 8.919, 16.844], [6.602, 10.245, 15.834], [10.067, 5.941, 10.271], [10.448, 8.305, 9.064], [4.524, 10.229, 10.416], [7.417, 7.077, 9.787], [1.365, 6.654, 7.712], [8.922, 6.267, 8.143], [7.325, 9.357, 14.655], [2.377, 7.557, 9.962], [2.509, 8.99, 6.089], [9.55, 0.191, 15.097], [2.26, 10.498, 5.564], [3.08, 0.476, 10.799], [4.19, 7.248, 8.36], [8.236, 1.189, 9.266], [9.948, 6.637, 5.796], [6.011, 10.142, 7.73], [7.526, 5.428, 6.102], [4.003, 7.36, 9.945], [5.747, 3.474, 6.504], [8.754, 0.325, 10.558], [4.978, 2.168, 7.044], [9.244, 9.792, 12.877], [0.583, 4.73, 14.771], [4.911, 2.234, 8.687], [9.001, 5.64, 6.651], [5.835, 5.26, 18.403], [5.216, 6.1, 6.464], [1.629, 1.094, 7.988], [0.432, 5.055, 11.246], [0.963, 3.523, 8.151], [0.343, 7.629, 15.953], [9.192, 7.16, 9.58], [8.129, 3.486, 11.23], [1.542, 0.731, 11.311], [8.91, 9.359, 14.395], [4.556, 8.633, 10.77], [5.087, 9.674, 15.822], [1.252, 1.372, 12.751], [6.573, 4.87, 8.557], [2.074, 9.091, 7.642], [0.905, 5.873, 12.565], [5.551, 0.481, 11.412], [1.833, 4.458, 10.672], [0.648, 9.921, 11.087], [9.547, 9.603, 11.283], [6.244, 4.941, 6.95], [4.938, 7.596, 6.992], [1.471, 7.997, 8.637], [6.199, 8.6, 7.264], [1.042, 6.544, 6.113], [1.518, 5.007, 5.829], [0.704, 3.779, 6.549], [9.855, 8.94, 20.429], [1.225, 2.764, 20.773], [6.261, 6.515, 22.853], [9.761, 3.992, 22.664], [7.708, 5.877, 18.946], [8.011, 5.4, 23.146], [8.007, 9.279, 24.599], [7.402, 10.148, 17.249], [6.261, 3.99, 22.662], [2.752, 5.314, 18.934], [2.76, 6.514, 22.855], [9.99, 10.314, 18.769], [4.51, 5.4, 23.145], [1.009, 0.152, 23.131], [8.014, 6.84, 24.666], [8.061, 9.747, 20.751], [9.76, 1.271, 22.845], [1.456, 7.263, 14.821], [2.55, 0.08, 19.035], [5.86, 4.008, 15.383], [4.386, 5.294, 20.972], [4.508, 9.28, 24.603], [4.511, 6.839, 24.669], [4.588, 3.187, 11.786], [6.258, 9.243, 22.65], [4.509, 4.026, 24.615], [9.761, 6.517, 22.844], [4.508, 1.584, 24.66], [9.761, 9.246, 22.648], [6.261, 7.989, 24.236], [2.836, 4.098, 20.55], [4.36, 0.012, 21.007], [2.76, 9.24, 22.649], [7.28, 3.062, 16.424], [9.89, 3.858, 20.598], [9.432, 7.265, 19.34], [8.841, 3.278, 15.04], [1.009, 5.4, 23.144], [9.761, 7.988, 24.231], [1.011, 4.026, 24.616], [1.01, 1.583, 24.662], [9.758, 3.818, 11.58], [2.76, 7.989, 24.236], [2.76, 1.267, 22.844], [3.848, 2.538, 19.806], [0.193, 0.429, 16.7], [9.76, 2.733, 24.244], [6.26, 2.732, 24.242], [6.425, 0.774, 19.968], [0.913, 1.246, 19.596], [8.009, 4.026, 24.618], [0.786, 2.148, 15.379], [2.759, 3.99, 22.66], [4.408, 7.945, 20.783], [0.928, 10.329, 21.052], [4.509, 0.151, 23.13], [1.006, 6.839, 24.666], [6.26, 1.267, 22.848], [8.058, 0.901, 18.732], [4.52, 6.531, 19.265], [8.01, 1.584, 24.664], [2.768, 9.124, 20.501], [2.679, 3.783, 16.478], [8.999, 1.904, 17.214], [9.352, 2.058, 19.943], [1.009, 9.278, 24.602], [0.979, 6.474, 19.142], [8.01, 0.154, 23.13], [3.142, 5.462, 14.193], [2.114, 0.162, 15.938], [6.03, 9.217, 20.477], [2.76, 2.733, 24.24], [9.083, 8.137, 10.976], [6.547, 7.476, 19.483], [10.471, 3.994, 16.696], [10.459, 4.63, 18.838], [1.076, 7.868, 20.661], [6.412, 2.161, 18.054], [4.787, 1.17, 19.01], [0.372, 6.404, 17.04], [8.239, 4.68, 17.327], [4.076, 1.352, 17.198], [3.811, 1.997, 14.355], [1.115, 1.975, 17.767], [5.64, 1.855, 13.116], [3.454, 9.19, 17.06], [4.298, 5.232, 16.025], [2.691, 7.842, 18.822], [8.19, 5.007, 20.676], [7.743, 2.587, 12.531], [6.634, 1.305, 15.254], [4.33, 7.067, 17.07], [2.825, 1.986, 15.888], [9.508, 8.004, 15.066], [1.022, 5.273, 20.996], [3.586, 3.373, 10.093], [9.949, 2.22, 13.663]]}, "structure_after_r2SCAN": {"cell_angstrom": [10.5, 10.5, 30.0], "elements": "O O Si O Si O O O O O Si Si O O O O O O O Si O O Si O O O O O Si O O O O Si O Si O Si O O Si O O O Si O O O Si O Si Si Si Si Si O O O O O O O O O Si Si Si Si O Si O Si Hf O O O Hf Hf O O O O O O Hf Hf O O O O O O O O O O O O O O O Hf Hf O O Hf Hf O O Hf Hf O O O Hf O O Hf Hf Hf O Hf O O O O O Hf O O Hf Hf O Hf O O O O Hf Hf O O Hf Hf O O Ce O O O Nb O O O O O Ce Ce Ce O O O O O Nb O O Ce Ce", "tags": "0001001101111000001110110011010100000101011001001011111111001111100000001122122121212221211112212222221121111222212211221121211222112111121211121111111111111111111111111", "positions_angstrom": [[3.497, 2.172, 6.429], [4.709, 10.22, 8.756], [0.591, 2.062, 8.791], [7.751, 2.598, 9.89], [2.102, 1.363, 6.439], [1.678, 7.81, 5.331], [1.073, 1.932, 10.306], [4.918, 6.021, 10.383], [9.574, 1.588, 8.447], [4.733, 9.463, 18.582], [6.546, 5.751, 9.944], [1.571, 5.671, 14.027], [7.176, 4.785, 11.107], [1.025, 2.388, 5.774], [9.637, 4.157, 6.522], [4.038, 8.484, 5.983], [7.383, 0.137, 8.398], [5.687, 0.768, 6.589], [0.56, 8.741, 16.784], [6.505, 9.997, 15.752], [10.067, 5.901, 10.26], [10.448, 8.305, 9.064], [4.529, 10.227, 10.418], [7.421, 7.058, 9.792], [1.365, 6.654, 7.712], [8.922, 6.267, 8.143], [7.263, 9.09, 14.604], [2.378, 7.556, 9.962], [2.509, 8.99, 6.089], [9.431, -0.008, 15.08], [2.26, 10.498, 5.564], [3.065, 0.441, 10.776], [4.19, 7.248, 8.36], [8.236, 1.189, 9.266], [9.948, 6.637, 5.796], [6.011, 10.142, 7.73], [7.526, 5.428, 6.102], [4.004, 7.36, 9.945], [5.747, 3.474, 6.504], [8.765, 0.316, 10.552], [4.978, 2.168, 7.044], [9.181, 9.782, 12.837], [0.578, 4.596, 14.732], [4.911, 2.234, 8.687], [9.001, 5.64, 6.651], [5.62, 5.122, 18.188], [5.216, 6.1, 6.464], [1.629, 1.094, 7.988], [0.397, 5.001, 11.246], [0.963, 3.523, 8.151], [0.254, 7.458, 15.869], [9.198, 7.136, 9.575], [8.095, 3.469, 11.23], [1.536, 0.687, 11.29], [8.839, 9.186, 14.308], [4.569, 8.63, 10.769], [4.979, 9.463, 15.729], [1.228, 1.321, 12.73], [6.573, 4.87, 8.557], [2.074, 9.091, 7.642], [0.896, 5.814, 12.557], [5.53, 0.513, 11.412], [1.803, 4.402, 10.659], [0.644, 9.875, 11.093], [9.54, 9.57, 11.248], [6.244, 4.941, 6.95], [4.938, 7.596, 6.992], [1.471, 7.997, 8.637], [6.199, 8.6, 7.264], [1.042, 6.544, 6.113], [1.518, 5.007, 5.829], [0.704, 3.779, 6.549], [9.659, 8.794, 20.323], [0.988, 2.625, 20.702], [6.019, 6.383, 22.749], [9.519, 3.86, 22.559], [7.541, 5.733, 18.832], [7.768, 5.268, 23.041], [7.764, 9.147, 24.495], [7.264, 9.912, 17.189], [6.018, 3.859, 22.557], [2.511, 5.137, 18.838], [2.518, 6.383, 22.751], [9.857, 10.156, 18.684], [4.268, 5.269, 23.041], [0.767, 0.02, 23.027], [7.771, 6.708, 24.561], [7.846, 9.585, 20.53], [9.517, 1.14, 22.741], [1.475, 7.114, 14.84], [2.396, -0.047, 18.955], [5.8, 3.663, 15.154], [4.165, 5.132, 20.852], [4.266, 9.148, 24.499], [4.268, 6.707, 24.564], [4.549, 3.17, 11.767], [6.015, 9.111, 22.546], [4.266, 3.894, 24.51], [9.518, 6.386, 22.739], [4.266, 1.452, 24.556], [9.518, 9.114, 22.544], [6.019, 7.858, 24.132], [2.602, 3.946, 20.461], [4.127, -0.148, 20.898], [2.518, 9.109, 22.545], [7.206, 2.823, 16.374], [9.654, 3.697, 20.502], [9.21, 7.124, 19.22], [8.786, 3.112, 14.986], [0.767, 5.268, 23.04], [9.518, 7.856, 24.126], [0.769, 3.894, 24.512], [0.767, 1.452, 24.558], [9.723, 3.774, 11.586], [2.518, 7.857, 24.132], [2.517, 1.135, 22.74], [3.612, 2.38, 19.717], [0.052, 0.258, 16.674], [9.518, 2.602, 24.139], [6.017, 2.601, 24.138], [6.178, 0.608, 19.904], [0.738, 1.111, 19.524], [7.766, 3.894, 24.514], [0.667, 1.979, 15.304], [2.516, 3.859, 22.556], [4.192, 7.776, 20.698], [0.723, 10.174, 20.95], [4.266, 0.019, 23.025], [0.763, 6.707, 24.561], [6.017, 1.135, 22.743], [7.846, 0.699, 18.684], [4.302, 6.354, 19.173], [7.767, 1.452, 24.56], [2.561, 8.958, 20.404], [2.627, 3.618, 16.379], [8.85, 1.684, 17.134], [9.145, 1.891, 19.842], [0.766, 9.147, 24.498], [0.774, 6.316, 19.049], [7.767, 0.022, 23.026], [3.139, 5.302, 14.146], [1.979, -0.004, 15.899], [5.811, 9.03, 20.374], [2.518, 2.601, 24.135], [9.094, 8.092, 10.987], [6.321, 7.265, 19.41], [10.352, 3.837, 16.61], [10.196, 4.497, 18.747], [0.864, 7.712, 20.544], [6.286, 1.966, 17.966], [4.533, 0.972, 18.962], [0.184, 6.232, 16.943], [8.044, 4.488, 17.223], [3.941, 1.2, 17.114], [3.695, 1.792, 14.274], [0.967, 1.858, 17.698], [5.589, 1.882, 13.188], [3.291, 8.982, 16.936], [4.319, 5.019, 15.958], [2.512, 7.672, 18.726], [7.955, 4.858, 20.552], [7.691, 2.549, 12.511], [6.584, 1.051, 15.147], [4.091, 6.863, 16.936], [2.694, 1.824, 15.811], [9.494, 7.812, 14.875], [0.781, 5.13, 20.889], [3.559, 3.342, 10.083], [9.831, 1.984, 13.603]]}, "run_times": ["melt and quench of 2 cells with the learned potential PET-MAD, 64 runs (169 atoms): 2,095 to 5,695 s each on 4 vCPUs (AMD EPYC, Intel Xeon).", "r²SCAN relaxation, 127 runs (169 atoms): 546 to 6,864 s each on 16 vCPUs (AMD EPYC, Intel Xeon).", "HSE06 single point, 4 runs (169 atoms): 672 to 1,962 s each on 16 vCPUs (AMD EPYC, Intel Xeon).", "r²SCAN relaxation, with no result as it passed its time limit: 21,604 s on 16 vCPUs (Intel Xeon)."]}